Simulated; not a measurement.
{"formula": "Dy5Au2Bi", "space_group": "I4/mcm", "property": "orbital make-up of the electronic states", "method": {"name": "r²SCAN, with Löwdin's projections of the states", "program": "our DFT code", "known_error": "In our tests on 61 crystals, our DFT code and VASP agreed within 0.05 eV on a centre and 1 point on a share nine times in ten, but another choice of orbitals often changes a share by 10 to 60% of itself, and typically moves a centre by 0.1 eV, or by 0.3 for an early metal's d and 0.7 for a metal's p."}, "notes": ["Our DFT code projects the states on free atoms' orbitals, made orthogonal by Löwdin's method, and our own script averages over energy, so counts and shares are approximate.", "A shell's centre is the mean energy of the middle 80% of its filled states, over all its element's atoms, and its marks are the means around their 10% and 90% points. Its count includes its share of the bonds, so a formally empty shell has one too.", "Energies are from the Fermi level, and states are counted down to −12 eV, or −17 for Dy 5d, Bi 6s and Bi 6p. A shell may have gaps between its marks, so its centre is a mean and needn't be a level. Weight in a distant band can pull a mark far out, and the centre too.", "Densities of states are of both spins, and are converged to about 5%, except beside narrow peaks and in dips. Those at the Fermi level are averaged over about 0.1 eV, so beside a steep edge they take in its tail.", "The rest of the states lies in shells that aren't named, such as most elements' outer s, or in no orbital, as between the atoms. Most metals' empty p shells aren't projected on, so their neighbours' counts and shares take in part of that weight.", "The d shell of Dy is wide enough to take in part of the neighbours' states, so its weight in the filled states and at the Fermi level can be too high.", "These states are calculated without spin–orbit coupling, which would split Au 5d and Bi 6p.", "The remaining notes are on the crystal's structure and ground state.", "Dy is calculated as trivalent, with its 4f electrons held in the core, so their moment and levels are left out. Its PAW file is pslibrary's, regenerated with an added f projector that was set by agreement with VASP.", "The ground state's values with spin–orbit coupling are our DFT code's without it, plus the changes that VASP finds in r²SCAN, since our DFT code can't add it with our PAW files that hold 4f electrons in the core."], "structure": {"cell": {"a": 8.094, "c": 13.047}, "sites": [["Dy", "4c", 0, 0, 0], ["Dy", "16l", 0.1541, 0.6541, 0.1399], ["Au", "8h", 0.3619, 0.8619, 0], ["Bi", "4a", 0, 0, 0.25]], "relaxed_in": "r²SCAN", "starting_structure": "a calculated one from the Materials Project"}, "values": {"filled_shells": {"Dy 5d": {"electrons_per_atom": 2.1, "centre_eV": -1.87, "lower_mark_eV": -5.4, "upper_mark_eV": -0.2}, "Au 5d": {"electrons_per_atom": 9.5, "centre_eV": -5.2, "lower_mark_eV": -5.6, "upper_mark_eV": -4.7}, "Bi 6s": {"electrons_per_atom": 1.6, "centre_eV": -11.32, "lower_mark_eV": -11.4, "upper_mark_eV": -10.0}, "Bi 6p": {"electrons_per_atom": 3.8, "centre_eV": -2.93, "lower_mark_eV": -4.2, "upper_mark_eV": -1.3}}, "states_at_the_fermi_level_per_eV_per_atom": 0.79, "mean_states_per_eV_per_atom_in_ranges_from_the_fermi_level": {"−1.5 to 0 eV": 0.73, "−0.3 to 0 eV": 0.9, "0 to 0.3 eV": 0.54, "0 to 1.5 eV": 0.95}, "shares_at_the_fermi_level_percent": {"Dy 5d": 72, "Bi 6p": 3, "Au 5d": 2, "the rest": 22}, "states_at_the_fermi_level_per_eV_per_atom_of_its_element": {"Dy 5d": 0.91, "Au 5d": 0.076, "Bi 6s": 0.016, "Bi 6p": 0.19}}, "ground_state": {"method": "r²SCAN", "program": "our DFT code", "energy_above_hull_meV_per_atom": 11, "magnetic_order_without_4f_moments": "none"}, "notes_on_the_results": {"notes": ["Within 1.5 eV of the Fermi level the density of states, per eV and atom and averaged over about 0.1 eV, is highest (1.46) at +0.80 eV. Within 1.5 eV of the Fermi level it is lowest (0.38) at +0.30 eV."]}, "run_times": {"this_property": ["Our DFT code, r²SCAN single point with density of states (16 atoms, 6×6×6 k-mesh, 10×10×10 k-mesh for the density of states): 43 s on 16 vCPUs (AMD EPYC)."]}}